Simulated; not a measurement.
{"step": "Al(Me-amd)* → Al* + Me-amd*", "abbreviations": {"Me-amd": "N,N'-dimethylacetamidinate, C4H9N2"}, "face": "CoAl(110)", "about": "Part of a network of reactions for the thermal atomic layer deposition of CoAl on itself. The slab was cut from the crystal at rev-vdW-DF2's lattice (a = 2.839 Å), and is 6.2 Å thick, with its lowest 50% of atoms held and Al and Co outermost. It's the face that NiAl and RhAl have lowest in rev-vdW-DF2, and its surface energy is 5% above that of CoAl's own lowest, (210), at the middle of the film's range of chemical potentials. In rev-vdW-DF2's tests of this slab with Cl, CO and an adatom, a finer k-mesh than the energies' moved an energy of adsorption by up to 0.02 eV (0.8%), a wider cell (where the site was the same) by 0.006 eV (0.3%), and more held layers by 0.04 eV (1.9%), where the percentages are of those energies' mean size. The clean slab has no moment in rev-vdW-DF2, but r²SCAN+rVV10 has a magnetic state that is 41 meV an atom lower, which isn't used.", "method": "Plane-wave PAW DFT in our DFT code. rev-vdW-DF2 made the structures and vibrations, from starts that learned potentials proposed, and r²SCAN+rVV10, optB88-vdW and RPBE are single points on those structures. optB88-vdW is close kin to rev-vdW-DF2, so their agreement shows little, and RPBE has no dispersion, so it binds large fragments too weakly. A star marks what is adsorbed. Each fragment is alone in its cell on a clean face, where a film that grows is crowded and rough. Energies are electronic, with no zero-point energy unless they say so. The slab is Al32Co32, with its lowest 32 atoms held, in a cell of 0.91 nm² by 25 Å, with a dipole correction. Its k-mesh is 2×2 shifted for structures and 3×3 shifted for energies, which are extrapolated from a Gaussian smearing of 0.2 eV. Each energy had a search for lower electronic states. rev-vdW-DF2's also tested for a magnet, and the other methods have spin only where it found one. Wavenumbers are with the slab held still, so by the reduced mass the stretch of a bond to one of its atoms is too low, by up to about half where that atom is much the lighter. Reactants and products are each at their lowest found, and apart, from runs that aren't among those timed here. Atoms count as bonded within 1.22 times the sum of their covalent radii plus 0.1 Å, and hollows of different stacking aren't told apart.", "search": "The learned potential PET-MAD began 32 scans, and refined the lowest. Another learned potential climbed from 32 copies of the lowest tops. DFT tried 3 of the lowest paths, and a lower one may exist. Moves between sites and conformers are taken to be faster than the step. One calculator jumped between all these structures, which is the likely cause of any warning on its trajectory's energy.", "known_errors": ["Against 15 barriers of small molecules on Ru, Rh, Ir and NiAl, derived from measurements (three are those of functionals that match molecular beams, one of them RPBE), the mean absolute error was 0.41 eV (46% of the mean size) in rev-vdW-DF2, 0.50 (55%) in r²SCAN+rVV10, 0.35 (39%) in optB88-vdW and 0.16 (18%) in RPBE. On average rev-vdW-DF2 put the 7 from the gas 0.56 eV (77%) too low, the 5 splittings on the surface 0.29 eV (31%) too low and the 3 recombinations 0.28 eV (22%) too high. In rev-vdW-DF2, 29 differences between them of over 0.2 eV (0.87 on average) were 58% off, and 86% had the right sign. So rev-vdW-DF2 missed our pass mark (0.2 eV and 25%, with differences under 50% off and 85% right in sign). RPBE met it. Trends between faces are barely tested. No measured case had a halogen, a precursor or a large ligand, or was on Mo or a silicide.", "In all 26 whole reactions that were checked against tabulated enthalpies (of metal halides, carbonyls and RuO₄), all four methods put the way from the gaseous precursor to the film too far uphill, by a mean 1.6 to 1.9 eV a molecule (47% to 57% of the mean size). Their spread doesn't show this error, and how it's shared among the steps is unknown.", "A random 162 steps were searched again on PET-MAD alone, about three times as hard and from another seed. In rev-vdW-DF2 its top was over 0.1 eV lower (about 14% of a typical barrier) in 24, and that much higher in 11. Only 10 of the lower ones were converged saddles that lead to the products, and those were at most 0.5 eV lower.", "As a test of the program alone, VASP made r²SCAN+rVV10 single points on the same structures for 1099 steps of smaller fragments without spin. Its barriers differed from our DFT code's by a mean 0.004 eV (0.6% of their mean size), and by at most 0.03."], "outcome": "The top is a saddle that was converged on DFT's forces, with a negative curvature along its mode. DFT relaxations from its two sides gave the structures before and after it. Those could stop at 0.05 eV/Å, so either may be a shelf and no true minimum. It's the highest point of a path of several stages, not all of which DFT followed.", "top_above_the_reactants_eV": {"rev-vdW-DF2": 1.38, "r²SCAN+rVV10": 1.53, "optB88-vdW": 1.42, "RPBE": 2.04, "range": "0.66 eV, 41% of their mean size (0.15 eV without RPBE)"}, "reaction_energy_eV": {"rev-vdW-DF2": 0.58, "r²SCAN+rVV10": 0.56, "optB88-vdW": 0.68, "RPBE": 1.37, "range": "0.81 eV, 102% of their mean size (0.12 eV without RPBE)", "signs": "agree"}, "rates": {"about": "By transition-state theory, at kT/h over the highest in free energy of the top and the two sides, with no tunnelling, diffusion or count of equivalent paths. Where two fragments meet, a constant is per site, and is to be multiplied by both coverages. The adsorbate's atoms vibrate harmonically on a rigid slab, with imaginary modes and those under 50 cm⁻¹ raised to that, which understates the entropy of what is loosely bound.", "°C": [200, 300, 400], "forward": {"rev-vdW-DF2_zero_point_change_to_the_top_eV": 0.0, "rev-vdW-DF2_prefactor_over_the_top_at_300_°C_per_s": "2.9e+10", "log10_rate_constant_per_s": {"rev-vdW-DF2": [-4.2, -1.6, 0.1], "r²SCAN+rVV10": [-5.8, -3.0, -1.0], "optB88-vdW": [-4.6, -2.0, -0.2], "RPBE": [-11.3, -7.5, -4.9], "range": [7.1, 5.9, 5.0], "range_without_RPBE": [1.6, 1.4, 1.1]}}, "backward": {"rev-vdW-DF2_zero_point_change_to_the_top_eV": -0.02, "rev-vdW-DF2_prefactor_over_the_top_at_300_°C_per_s": "3.8e+12", "log10_rate_constant_per_s": {"rev-vdW-DF2": [4.2, 5.7, 6.8], "r²SCAN+rVV10": [2.5, 4.2, 5.5], "optB88-vdW": [4.9, 6.2, 7.2], "RPBE": [5.6, 6.8, 7.7], "range": [3.1, 2.6, 2.2], "range_without_RPBE": [2.4, 2.0, 1.7]}}}, "in_rev-vdW-DF2": {"apart": {"Al(Me-amd)*": "Al to 2 Al and 2 Co", "Al*": "Al to 2 Al and 2 Co", "Me-amd*": "N to 1 Co (×2)"}, "along_the_path": {"before": {"eV_against_the_top_on_the_structures_mesh": -0.11, "parting_Al1–N12_Å": 1.86, "bonded": "Al to 2 Al and 2 Co; N to 1 Co"}, "top": {"eV_against_the_top_on_the_structures_mesh": 0.0, "parting_Al1–N12_Å": 1.98, "bonded": "Al to 2 Al and 2 Co; N to 1 Co"}, "after": {"eV_against_the_top_on_the_structures_mesh": -0.46, "parting_Al1–N12_Å": 3.66, "bonded": "Al to 2 Al and 2 Co; N to 1 Co; N to 1 Al"}}, "at_the_top": {"bonds_to_the_slab_Å": {"Al1–Co(s)": [2.2, 2.56], "Al1–Al(s)": [2.69, 2.91], "N6–Co(s)": [2.02]}, "own_bonds_Å": {"C2–N6": 1.48, "N6–C7": 1.32, "C7–C8": 1.51, "Al1–N12": 1.98, "C7–N12": 1.4, "N12–C13": 1.48}, "bader_charge_e": 0.39, "bader_charges_e": {"Al1": 1.2, "C2": 0.28, "N6": -1.09, "C7": 0.94, "C8": 0.02, "N12": -1.37, "C13": 0.28}, "work_function_eV": {"clean": 5.0, "with_it": 3.32}, "d_band_centre_of_the_bonded_atoms_when_clean_eV": -0.72, "largest_move_of_a_slab_atom_Å": 0.25, "wavenumbers_cm-1": "31i 49 73 97 133 161 174 178 189 198 235 278 331 347 397 454 508 561 623 783 936 990 1008 1067 1068 1085 1090 1125 1251 1345 1362 1404 1405 1415 1428 1434 1443 1458 1500 2879 2900 2934 2943 2965 2981 2995 3013 3046", "structure_Å": "Al1 0.00 0.00 1.65; C2 -3.33 -3.48 2.70; H3 -3.08 -3.96 3.66; H4 -3.71 -4.26 2.03; H5 -4.13 -2.74 2.85; N6 -2.15 -2.85 2.06; C7 -1.26 -2.36 2.90; C8 -1.50 -2.35 4.40; H9 -2.54 -2.08 4.63; H10 -0.84 -1.62 4.88; H11 -1.30 -3.33 4.85; N12 -0.06 -1.80 2.45; C13 1.12 -2.13 3.29; H14 1.13 -1.62 4.27; H15 2.02 -1.84 2.73; H16 1.18 -3.22 3.46; Al(s) -1.54 1.81 -0.03; Al(s) 1.91 -0.59 -0.15; Co(s) -0.68 -0.52 -0.38; Co(s) 0.94 1.66 -0.05; Co(s) -2.25 -2.84 0.05"}}, "run_times": ["a search for a fragment's poses with the learned potential PET-MAD (80 atoms): 637 s on 16 vCPUs (AMD EPYC).", "a search for a step's saddles with the learned potential PET-MAD (80 atoms): 1,223 s on 16 vCPUs (AMD EPYC).", "rev-vdW-DF2 search for a saddle and its ends in our DFT code, with the learned potential PET-MAD choosing the steps, 2 runs (80 atoms): 211 to 771 s each on 16 vCPUs (AMD EPYC, Intel Xeon).", "rev-vdW-DF2 relaxation of a slab in our DFT code (64 atoms): 17 s on 16 vCPUs (AMD EPYC).", "rev-vdW-DF2 single point on a slab in our DFT code, with a search for lower electronic states, 3 runs (64 to 80 atoms): 11 to 615 s each on 16 vCPUs (AMD EPYC, Intel Xeon).", "r²SCAN+rVV10 single point on a slab in our DFT code, with a search for lower electronic states, 2 runs (64 to 80 atoms): 66 to 444 s each on 16 vCPUs (AMD EPYC, Intel Xeon).", "optB88-vdW single point on a slab in our DFT code, with a search for lower electronic states, 2 runs (64 to 80 atoms): 23 to 109 s each on 16 vCPUs (AMD EPYC, Intel Xeon).", "RPBE single point on a slab in our DFT code, with a search for lower electronic states, 2 runs (64 to 80 atoms): 18 to 81 s each on 16 vCPUs (AMD EPYC, Intel Xeon).", "searches for saddles and their ends with a learned potential, and not DFT (80 atoms): 32 s on one shared H100.", "rev-vdW-DF2 force constants of an adsorbate by finite differences in our DFT code, 3 runs (80 atoms): 283 to 346 s each on 16 vCPUs (AMD EPYC)."]}